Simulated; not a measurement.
{"formula": "TaMn2Ga5", "space_group": "I4/mmm", "property": "relaxed structure and formation energy", "method": {"name": "r²SCAN", "program": "dft", "known_error": "On magnetic metals in our tests, it missed measured formation enthalpies by 0.08 eV per atom and volumes by 2% on average. Its competing phases and elements may have used any of our builds. Put on one zero, their energies agreed within 0.13 meV per atom in nine of ten, but about one magnetic run in fifty ended in another state."}, "notes": ["A learned potential took the relaxation's first steps, and DFT finished it. No distortion of lower symmetry was looked for, except any that an order of spins or orbitals brings, so the crystal may be unstable against one.", "The values with spin–orbit coupling rest on a further run, with no atom moved and the spins started along c. All the others leave it out.", "The hull is built from a list of measured and predicted phases of these elements, in the same method. Most of those were relaxed by a learned potential and then loosely by DFT, which in a few left the potential's cell as it was.", "In our tests the cohesive energies of 22 transition metals missed by 0.4 eV per atom on average, and a compound carries its elements' errors in proportion.", "The states at the Fermi level are averaged over about 0.1 eV.", "A label such as Ga1 counts that element's sites, in the structure's order.", "The formation energy is relative to bcc Ta, antiferromagnetic δ-Mn (lower in r²SCAN than its usual form) and α-Ga.", "Our list of phases has no other structure of this formula, so none was compared.", "r²SCAN can give a metal moments that are too large, or that the real one lacks, and can choose the wrong order."], "structure": {"cell": {"a": 3.851, "c": 15.859}, "sites": [["Ta", "2a", 0, 0, 0], ["Mn", "4e", 0, 0, 0.2461], ["Ga", "2b", 0, 0, 0.5], ["Ga", "8g", 0, 0.5, 0.1353]], "relaxed_in": "r²SCAN", "before_relaxation": {"source": "a calculated one from the Alexandria database", "space_group": "I4/mmm", "cell": {"a": 3.881, "c": 15.621}, "sites": [["Ta", "2a", 0, 0, 0], ["Mn", "4e", 0, 0, 0.2456], ["Ga", "2b", 0, 0, 0.5], ["Ga", "8g", 0, 0.5, 0.1379]]}}, "values": {"formation_energy_eV_per_atom": -0.164, "energy_above_hull_meV_per_atom": 62, "cohesive_energy_eV_per_atom": 3.74, "band_gap_eV": 0.0, "states_at_fermi_level_per_eV_per_atom": 0.41, "unenhanced_sommerfeld_coefficient_mJ_per_K2_per_mol_of_atoms": 0.96, "density_g_per_cm3": 9.03, "volume_Å3_per_atom": 14.7, "magnetic_order": "ferromagnetic", "kind_of_order_is_decided_in_this_method": true, "net_moment_μB_per_formula_unit": 6.02, "formation_energy_with_spin_orbit_eV_per_atom": -0.162, "band_gap_with_spin_orbit_eV": 0.0, "states_at_fermi_level_with_spin_orbit_per_eV_per_atom": 0.4, "dimensions_of_bonding": 3, "is_polar": false, "nearest_neighbours_Å": {"Mn–Ga": 2.61, "Ta–Ga": 2.72}, "neighbours": {"Ta": "12 Ga (4 at 2.72 and 8 at 2.88 Å) [cuboctahedron]", "Mn": "8 Ga (4 at 2.61 and 4 at 2.69 Å) and 4 Mn at 2.73 Å [cuboctahedron]", "Ga1": "4 Ta at 2.72 Å and 8 Ga at 2.88 Å [cuboctahedron]", "Ga2": "4 Mn (2 at 2.61 and 2 at 2.69 Å), 6 Ga (4 at 2.72 and 2 at 2.88 Å) and 2 Ta at 2.88 Å [cuboctahedron]"}, "shortest_distances_of_other_pairs_Å": {"Ta–Ta": 3.85, "Ta–Mn": 3.9}, "lowest_mixture_of_other_formulas": [{"formula": "MnGa", "space_group": "P4/mmm", "share_of_atoms": 0.467, "formation_energy_eV_per_atom": -0.236, "structure_is_from": "the Materials Project"}, {"formula": "Ta5Ga13", "space_group": "Cmmm", "share_of_atoms": 0.45, "formation_energy_eV_per_atom": -0.232, "structure_is_by_analogy": true}, {"formula": "MnGa4", "space_group": "Im-3m", "share_of_atoms": 0.083, "formation_energy_eV_per_atom": -0.14, "structure_is_from": "the Materials Project"}], "energy_above_that_mixture_meV_per_atom": 62}, "run_times": {"relaxation_and_ground_state": ["The learned potential PET-OMat, first guess at the structure, which DFT may not use (8 atoms): 7 s on 4 vCPUs (Intel Xeon).", "r²SCAN single point, 10 runs (spin-polarised): from 9 s (8 atoms, 72 k-points) to 24 s (16 atoms, 196 k-points, light settings) on 4 vCPUs (AMD EPYC), summing to 2.6 min.", "r²SCAN single point, 10 runs (spin-polarised): from 10 s (16 atoms, 200 k-points, light settings) to 39 s (32 atoms, 128 k-points, light settings) on 16 vCPUs (AMD EPYC), summing to 3.8 min.", "r²SCAN relaxation, 6 runs (spin-polarised): from 14 s (8 atoms, 400 k-points, 7 steps) to 75 s (32 atoms, 196 k-points, 5 steps) on 16 vCPUs, summing to 2.7 min.", "r²SCAN single point with band energies (8 atoms, 784 k-points, bands at 172 k-points, spin-polarised): 15 s on 16 vCPUs (AMD EPYC).", "r²SCAN single point with density of states (8 atoms, 144 k-points, 1,152-point k-mesh for the density of states, spin-polarised): 22 s on 4 vCPUs (AMD EPYC).", "r²SCAN+SOC single point with density of states (8 atoms, 144 k-points, 1,152-point k-mesh for the density of states): 20 s on 16 vCPUs (AMD EPYC).", "Together these used 2.1 vCPU-hours."]}}